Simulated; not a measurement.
{"formula": "Hf2Ru3Sb2", "space_group": "R3m", "property": "lattice thermal conductivity", "of": {"temperature_K": 300}, "method": {"name": "the phonons' Boltzmann equation with three-phonon, four-phonon and isotope scattering, and wave-like tunnelling between branches, on forces from r²SCAN", "program": "The DFT code, phono3py 4.13 and FourPhonon 1.3, with our own scripts for the force constants", "known_error": "In our test of r²SCAN near 300 K on 44 crystals that are bonded in three dimensions, it lay typically 13% above single crystals' measured values and 50% above polycrystals', and one in ten was off by a factor of 2."}, "notes": ["The conductivity is a mean over directions, for the perfect lattice as it is at 0 K, whether or not that survives to this temperature.", "The force constants were fitted to the forces in 178 randomly displaced supercells, with Born charges found by perturbation theory with r²SCAN.", "The strongest bonds set the cubic forces' share, which says little of a loosely held atom.", "The carriers' medians are weighted by the heat that each mode carries, and that of the free path needn't be the product of the other two. These medians follow whichever modes still carry the heat, so more scattering can raise them.", "Branches are counted from the lowest at each wavevector.", "The phonons' mesh has 1,521 wavevectors, and a listed mode's share of the heat is that of all its equivalent wavevectors together. The modes nearest Γ also stand for the longer waves that the mesh misses, so their shares, and those of the lowest frequencies, depend on the mesh.", "Tunnelling between branches is in the conductivity, and is left out of the shares of the heat and of the medians.", "The grains' walls are taken to scatter every phonon. The values by axis within one grain include tunnelling.", "The crystal is taken as perfectly ordered, and any mixing of its elements on one kind of site, as in a solid solution, would usually lower the conductivity, and greatly if their masses differ widely.", "An element's sites are numbered in the order in which the structure lists them.", "Wavevectors q are in the reciprocal axes of the conventional cell.", "The values leave out spin–orbit coupling."], "caution": "The crystal's structure or ground state is in some doubt; see the notes after the results.", "structure": {"cell": {"a": 4.481, "c": 21.853}, "sites": [["Hf", "3a", 0, 0, 0], ["Hf", "3a", 0, 0, 0.4928], ["Ru", "3a", 0, 0, 0.1245], ["Ru", "3a", 0, 0, 0.6189], ["Ru", "3a", 0, 0, 0.8731], ["Sb", "3a", 0, 0, 0.2517], ["Sb", "3a", 0, 0, 0.7433]], "relaxed_in": "r²SCAN", "starting_structure": "a calculated one from the Open Quantum Materials Database"}, "values": {"conductivity_W_per_m_K": 10, "conductivity_by_axis_W_per_m_K": {"a": 11, "b": 11, "c": 9.3}, "isotopically_pure_conductivity_W_per_m_K": 11, "conductivity_in_100_nm_grains_W_per_m_K": 6.4, "conductivity_by_axis_within_one_100_nm_grain_W_per_m_K": {"a": 6.7, "b": 6.7, "c": 5.8}, "frequency_below_which_heat_is_carried_in_100_nm_grains_cm-1": {"50%": 88, "90%": 172}, "percent_of_heat_by_the_lowest_three_branches_in_100_nm_grains": 57, "lattice_thermal_diffusivity_mm2_per_s": 4.7, "isochoric_heat_capacity_MJ_per_m3_K": 2.17, "heat_carriers": {"median_free_path_nm": 42, "median_speed_km_per_s": 2.6, "median_lifetime_ps": 16, "percent_of_heat_capacity_that_carries_half_the_heat": 1.9}, "frequency_below_which_heat_is_carried_cm-1": {"50%": 72, "90%": 158}, "percent_of_heat_by_frequency_cm-1": {"0 to 20": 6, "20 to 40": 17, "40 to 60": 16, "60 to 80": 17, "80 to 100": 16, "100 to 120": 8, "120 to 140": 5, "140 to 160": 5, "160 to 180": 5, "over 180": 5}, "percent_of_heat_by_branch": {"1": 19, "2": 24, "3": 25, "4": 5, "5": 7, "6": 3, "7 to 21": 16}, "modes_that_carry_the_most_heat": [{"branch": 3, "at": "q = (1/13, 0, 0)", "equivalent_wavevectors": 6, "frequency_cm-1": 34, "speed_km_per_s": 5.1, "lifetime_ps": 63, "percent_of_heat": 4.1}, {"branch": 2, "at": "q = (1/13, 0, 0)", "equivalent_wavevectors": 6, "frequency_cm-1": 19, "speed_km_per_s": 2.8, "lifetime_ps": 130, "percent_of_heat": 2.6}, {"branch": 3, "at": "q = (1/13, 0, 1/3)", "equivalent_wavevectors": 6, "frequency_cm-1": 43, "speed_km_per_s": 5.0, "lifetime_ps": 50, "percent_of_heat": 2.5}, {"branch": 3, "at": "q = (0, 1/13, 1/3)", "equivalent_wavevectors": 6, "frequency_cm-1": 42, "speed_km_per_s": 4.9, "lifetime_ps": 43, "percent_of_heat": 2.1}, {"branch": 1, "at": "q = (1/13, 0, 0)", "equivalent_wavevectors": 6, "frequency_cm-1": 18, "speed_km_per_s": 2.8, "lifetime_ps": 100, "percent_of_heat": 1.9}, {"branch": 3, "at": "q = (1/13, 1/13, 1/3)", "equivalent_wavevectors": 12, "frequency_cm-1": 63, "speed_km_per_s": 4.8, "lifetime_ps": 23, "percent_of_heat": 1.7}, {"branch": 3, "at": "q = (0, 0, 1/3)", "equivalent_wavevectors": 2, "frequency_cm-1": 26, "speed_km_per_s": 5.0, "lifetime_ps": 95, "percent_of_heat": 1.5}, {"branch": 2, "at": "q = (0, 1/13, 1/3)", "equivalent_wavevectors": 6, "frequency_cm-1": 24, "speed_km_per_s": 2.8, "lifetime_ps": 86, "percent_of_heat": 1.4}], "heat_capacity_weighted_anharmonic_linewidth_percent_of_frequency": 0.47, "cubic_forces_at_classical_thermal_displacements_percent_of_harmonic": 12, "four_phonon_percent_of_heat_carrying_phonons_scattering": 3, "tunnelling_percent_of_conductivity": 1}, "ground_state": {"method": "r²SCAN", "program": "dft", "energy_above_hull_meV_per_atom": 0, "magnetic_order": "none"}, "notes_on_the_results": {"notes": ["The conductivity would be 4% higher without four-phonon scattering, and 1% lower in the relaxation-time approximation.", "Our own correction for the longest sound waves, which phono3py's mesh samples poorly, gives 9% of the conductivity.", "By the fitted force constants, the lowest optical mode at Γ is 108 cm⁻¹, moving the atoms mostly perpendicular to c, with 66% of its kinetic energy on Hf (34% on Hf1 and 32% on Hf2), 24% on Ru (12% on Ru1 and 11% on Ru2) and 10% on Sb; and the lowest mode of the waves that double the cell, at q = (0, 0, 3/2), is 56 cm⁻¹, moving the atoms mostly perpendicular to c, with 43% of its kinetic energy on Ru (18% on Ru3 and 13% on Ru1), 36% on Hf (30% on Hf2) and 21% on Sb (17% on Sb1). A mode can be low because its atoms are heavy, so these shares needn't show which atom is held most loosely.", "A separate calculation of its harmonic spectrum, by frozen waves, found no imaginary mode at its own wavevectors.", "The remaining notes are on the crystal's structure and ground state.", "Without spin–orbit coupling, a narrow gap in r²SCAN of a compound of Sb, Te, Hg or Tl can be too wide as well as too narrow."]}, "run_times": {"this_property": ["Drawing of randomly displaced supercells: 1 s on 4 vCPUs (AMD EPYC).", "r²SCAN single point, 156 runs: from 16 s (21 atoms, 16 k-points) to 49 s (35 atoms, 12 k-points) on 4 vCPUs (AMD EPYC), summing to 86 min.", "r²SCAN single point, 26 runs: from 15 s (35 atoms, 16 k-points) to 26 s (35 atoms, 3×3×3 k-mesh) on 16 vCPUs (AMD EPYC), summing to 7.7 min.", "r²SCAN DFPT permittivity and Born charges with their ground state (7 atoms, 196 k-points, further k-points of its own for the field's response): 45 s on 16 vCPUs (AMD EPYC).", "phono3py and FourPhonon, phonon Boltzmann transport with three-phonon scattering and randomly sampled four-phonon processes, after a fit of force constants to given forces (7 atoms, 1,521 three-phonon q-points): 4.0 min on 16 vCPUs (AMD EPYC).", "Together these used 9.1 vCPU-hours."]}}